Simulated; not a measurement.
{"formula": "La4Co3Ga16", "space_group": "P4/mmm", "property": "relaxed structure and formation energy", "method": {"name": "r²SCAN", "program": "dft", "known_error": "On alloys and other crystals with few anions or none in our tests, it missed measured formation enthalpies by 0.05 eV per atom and volumes by 1.5% on average. Its competing phases and elements may have used any of our builds. Put on one zero, their energies agreed within 0.13 meV per atom in nine of ten, but about one magnetic run in fifty ended in another state."}, "notes": ["A learned potential took the relaxation's first steps, and DFT finished it. No distortion of lower symmetry was looked for, except any that an order of spins or orbitals brings, so the crystal may be unstable against one.", "The hull is built from a list of measured and predicted phases of these elements, in the same method. Most of those were relaxed by a learned potential and then loosely by DFT, which in a few left the potential's cell as it was.", "In our tests the cohesive energies of 22 transition metals missed by 0.4 eV per atom on average, and a compound carries its elements' errors in proportion.", "The states at the Fermi level are averaged over about 0.1 eV.", "A label such as Co1 counts that element's sites, in the structure's order.", "The formation energy is relative to double hcp La, ferromagnetic fcc Co (lower in r²SCAN than its usual form) and α-Ga.", "Our list of phases has no other structure of this formula, so none was compared.", "r²SCAN puts the magnetic metals Cr, Fe and Co too low in energy beside many of their compounds, so one that has been made can seem unstable, most of all where that element is among its competing phases. In our tests, the formation energies of CoSb, Co₂P, Zr₂Co, HfCo₂, FeGe, FeSi and Cr₃Si lay about 0.1 to 0.2 eV per atom above measured ones, but those of Pt's alloys with Cr or Fe (CrPt₃, FePt, FePt₃ and Fe₃Pt) lay about as far below."], "values": {"formation_energy_eV_per_atom": -0.469, "energy_above_hull_meV_per_atom": 68, "cohesive_energy_eV_per_atom": 3.74, "band_gap_eV": 0.0, "states_at_fermi_level_per_eV_per_atom": 0.19, "unenhanced_sommerfeld_coefficient_mJ_per_K2_per_mol_of_atoms": 0.45, "density_g_per_cm3": 7.1, "volume_Å3_per_atom": 18.8, "magnetic_order": "none", "dimensions_of_bonding": 3, "is_polar": false, "nearest_neighbours_Å": {"Co–Ga": 2.45, "Ga–Ga": 2.51, "La–Ga": 3.08}, "neighbours": {"La": "12 Ga (2 at 3.08, 6 at 3.09 and 4 at 3.15 Å)", "Co1": "6 Ga (4 at 2.45 and 2 at 2.55 Å) [octahedron]", "Co2": "8 Ga at 2.51 Å [cube]", "Ga1 and Ga3": "1 Co at 2.45 to 2.55 Å, 4 Ga at 2.69 to 2.88 Å and 4 La at 3.09 to 3.15 Å", "Ga2": "8 Ga (4 at 2.83 and 4 at 3.23 Å) and 4 La at 3.08 Å [cuboctahedron]", "Ga4": "7 Ga (1 at 2.51 and 6 at 2.88 to 3.23 Å), 2 Co at 2.51 Å and 2 La at 3.09 Å"}, "shortest_distances_of_other_pairs_Å": {"La–Co": 3.45}, "lowest_mixture_of_other_formulas": [{"formula": "La3Ga8", "space_group": "Immm", "share_of_atoms": 0.638, "formation_energy_eV_per_atom": -0.727, "structure_is_from": "Alexandria"}, {"formula": "CoGa2", "space_group": "P4/mmm", "share_of_atoms": 0.304, "formation_energy_eV_per_atom": -0.204, "structure_is_by_analogy": true}, {"formula": "CoGa", "space_group": "Pm-3m", "share_of_atoms": 0.058, "formation_energy_eV_per_atom": -0.189, "structure_is_from": "the Materials Project"}], "energy_above_that_mixture_meV_per_atom": 68}, "structure": {"cell": {"a": 6.151, "c": 11.429}, "sites": [["La", "4i", 0, 0.5, 0.1979], ["Co", "1a", 0, 0, 0], ["Co", "2e", 0, 0.5, 0.5], ["Ga", "2g", 0, 0, 0.2228], ["Ga", "2h", 0.5, 0.5, 0.1837], ["Ga", "4j", 0.2815, 0.2815, 0], ["Ga", "8r", 0.247, 0.247, 0.3902]], "relaxed_in": "r²SCAN", "before_relaxation": {"source": "a calculated one from the Alexandria database", "space_group": "P4/mmm", "cell": {"a": 6.198, "c": 11.468}, "sites": [["La", "4i", 0, 0.5, 0.197], ["Co", "1a", 0, 0, 0], ["Co", "2e", 0, 0.5, 0.5], ["Ga", "2g", 0, 0, 0.2205], ["Ga", "2h", 0.5, 0.5, 0.1908], ["Ga", "4j", 0.2806, 0.2806, 0], ["Ga", "8r", 0.248, 0.248, 0.3889]]}}, "notes_on_the_results": {"notes": ["The relaxed crystal is itself among the listed phases, one built by analogy with a form of Sm₄Co₃Ga₁₆.", "No lower state came from starting with parallel or opposed spins."]}, "run_times": {"relaxation_and_ground_state": ["The learned potential PET-OMat, first guess at the structure, which DFT may not use (23 atoms): 7 s on 4 vCPUs (AMD EPYC).", "r²SCAN single point, 2 runs (23 atoms): 31 s (72 k-points, light settings) and 55 s (32 k-points, spin-polarised) on 4 vCPUs (Intel Xeon).", "r²SCAN single point, 7 runs: from 9 s (23 atoms, 72 k-points, spin-polarised, light settings) to 50 s (46 atoms, 36 k-points, spin-polarised, light settings) on 16 vCPUs, summing to 3.2 min.", "r²SCAN relaxation (23 atoms, 100 k-points, 6 steps): 26 s on 16 vCPUs (Intel Xeon).", "r²SCAN single point with band energies (23 atoms, 100 k-points, bands at 78 k-points): 36 s on 16 vCPUs (Intel Xeon).", "Together these used 75 vCPU-minutes."]}}